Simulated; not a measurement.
{"formula": "Sr2PdGe", "space_group": "R3m", "property": "electric field gradients and quadrupole couplings", "method": {"name": "r²SCAN+rVV10", "program": "our DFT code", "known_error": "In our tests on 74 crystals, 83 quadrupole couplings of various elements lay typically 10% from the measured ones, and within 25% four times in five, though small ones can be far off."}, "notes": ["The gradients are for atoms at rest. Vzz is the tensor's principal value of largest size. A coupling is the size of eQVzz/h, for the isotope's tabulated quadrupole moment Q (Stone, IAEA, INDC(NDS)-0833, 2021). A site's number counts its element's sites in the structure's order.", "The gradient at Pd is what is left of large parts that cancel. In our repeats of gradients over 0.3 × 10²¹ V/m² that passed our other checks, our DFT code's and VASP's sizes differed by over a quarter at 3 of 36 sites of Pd and 12 of 55 of Pt."], "caution": "Some of these results are doubtful; see the notes after them.", "structure": {"cell": {"a": 4.402, "c": 24.21}, "sites": [["Sr", "3a", 0, 0, 0], ["Sr", "3a", 0, 0, 0.1636], ["Pd", "3a", 0, 0, 0.415], ["Ge", "3a", 0, 0, 0.7486]], "relaxed_in": "r²SCAN+rVV10", "starting_structure": "a calculated one from the Alexandria database"}, "values": {"sites": {"Sr1": {"Vzz_1e21_V_per_m2": 0.17, "asymmetry": 0.0, "isotope": "87Sr", "quadrupole_coupling_size_MHz": 1.22, "highest_NQR_line_MHz": 0.203}, "Sr2": {"Vzz_1e21_V_per_m2": 0.45, "asymmetry": 0.0, "isotope": "87Sr", "quadrupole_coupling_size_MHz": 3.31, "highest_NQR_line_MHz": 0.552}, "Pd": {"Vzz_1e21_V_per_m2": 11.9, "asymmetry": 0.0, "isotope": "105Pd", "quadrupole_coupling_size_MHz": 189, "highest_NQR_line_MHz": 56.8}, "Ge": {"Vzz_1e21_V_per_m2": 2.73, "asymmetry": 0.0, "Vzz_axis": "along c", "isotope": "73Ge", "quadrupole_coupling_size_MHz": 12.9, "highest_NQR_line_MHz": 2.16}}}, "ground_state": {"method": "r²SCAN+rVV10", "program": "our DFT code", "energy_above_hull_meV_per_atom": 85, "magnetic_order": "none"}, "notes_on_the_results": {"notes": ["By Löwdin's projections, Ge's p orbital along the axis of Vzz holds 1.14 electrons, and the two across it 1.02 each on average. These counts move charge from anions to cations, so they compare only between sites with like neighbours, and to about 0.03 electron. In our tests an imbalance of under 0.2 electron followed the gradient poorly.", "At Sr1, Sr2 and Pd, a coarser mesh of k-points may change the gradient by up to a quarter, or by 0.04 × 10²¹ V/m² where it is small.", "The remaining notes are on the crystal's structure and ground state.", "Another structure of this formula, one from Alexandria in space group Amm2, lies 24 meV per atom below the crystal."]}, "run_times": {"this_property": ["Our DFT code, r²SCAN+rVV10 single point with electric field gradients, 2 runs (4 atoms): 18 s (3,200 k-points) and 19 s (8,788 k-points) on 16 vCPUs.", "Our DFT code, r²SCAN+rVV10 single point (4 atoms, 1,728 k-points): 21 s on 4 vCPUs (AMD EPYC).", "Together these used 11 vCPU-minutes."]}}